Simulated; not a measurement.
{"formula": "Mg6Ir2Pt", "space_group": "P-3m1", "property": "optical response and colour of a metal", "method": {"name": "r²SCAN", "program": "dft", "known_error": "In our tests on 21 metals, its reflectance near 633 nm missed the measured one by 4 percentage points in the median, but by 19 to 28 in copper, TiN and AuAl₂, and in an earlier test by 38 in VN."}, "notes": ["The spectrum is that of independent particles, without local fields or spin–orbit coupling. The free electrons' damping isn't calculated, but taken as 0.1 eV. The transitions between bands are smeared by 0.1 eV, and their lifetimes, which would smooth peaks and dips, are left out.", "A reflectance is a flat surface's at normal incidence, and the colour is that of its mirror reflection in daylight. They and ε are means over polarisations. The film is free-standing and has that mean ε, and the sunlight is AM1.5G. The sphere is far smaller than the wavelength, and a value for a range is a mean over photon energy. The dip is the lowest clear local minimum from 390 to 750 nm, and its place is only rough.", "The lowest plasmon is taken as the first energy at which ε₁ rises through zero with an ε₂ under 2, or under 5 if that zero is sharp. The strongest peak of energy loss can lie far higher. Over 8 eV ε₁ often grazes zero, so the plasmon can be many eV wide, and another zero could have counted. Its energy hasn't been tested against measurement."], "values": {"unscreened_plasma_energy_of_free_electrons_eV": 4.73, "least_unscreened_plasma_energy_over_polarisations_eV": 4.05, "polarisation_of_plasmon_and_onset": "across c", "lowest_plasmon_eV": 14.65, "interband_onset_eV": null, "reflectance_percent": {"450 nm": 48, "550 nm": 52, "633 nm": 59, "650 nm": 59}, "permittivity_at_633_nm": {"ε1": -6.1, "ε2": 17}, "dip_in_reflectance": {"wavelength_nm": 470, "reflectance_percent": 47}, "interband_ε2": {"0.5 eV": 40, "0.75 eV": 42, "1 eV": 37, "1.25 eV": 30, "1.5 eV": 24, "2 eV": 16, "3 eV": 13, "5 eV": 4.7}, "plasmonic_quality_−ε1/ε2_at_633_nm": 0.36, "colour_CIELAB": {"L*": 78, "a*": 4, "b*": 5, "C*": 6}, "sunlight_absorbed_by_an_opaque_piece_percent": 39, "daylight_through_a_10_nm_film_percent": 31, "width_of_hyperbolic_range_eV": 0.0, "absorption_of_a_small_sphere_in_water_um2_per_um3": {"400 to 700 nm": 18, "700 to 1350 nm": 5.3}, "mean_interband_ε2_from_800_to_2500_nm": 35}, "structure": {"cell": {"a": 4.505, "c": 8.446}, "sites": [["Mg", "2c", 0, 0, 0.3009], ["Mg", "2d", "1/3", "2/3", 0.0925], ["Mg", "2d", "1/3", "2/3", 0.4333], ["Ir", "2d", "1/3", "2/3", 0.7561], ["Pt", "1a", 0, 0, 0]], "relaxed_in": "r²SCAN", "starting_structure": "a calculated one from the Alexandria database"}, "ground_state": {"method": "r²SCAN", "program": "dft", "energy_above_hull_meV_per_atom": 42, "magnetic_order": "none"}, "notes_on_the_results": {"notes": ["The free electrons' plasma energy is 4.73 eV (5.0 across c and 4.0 along c). The plasmon is given for light polarised across c, where the crystal conducts best. With the transitions between bands, the lowest plasmon lies at 14.65 eV, where that polarisation's ε₁ rises through zero and ε₂, with the free electrons' part, is 0.95.", "For light polarised across c, the ε₂ of the transitions between bands is already over 1 at 0.3 eV, the lowest energy that is looked at, so no onset is given. A clear window, in which it stays under 1 just above the plasmon, is looked for only where the plasmon lies under 5 eV.", "At 633 nm, depending on the polarisation, it reflects 58% across c and 60% along c, a contrast of 2 points.", "The absorption of a small sphere of it in water has no strong, clear peak between 0.5 and 5 eV, but rises to 107 μm² per μm³ by 5 eV. The sphere's plasmon needs ε₁ near −3.5 and a small ε₂.", "From 2.64 eV to 2.75 eV, ε₁ is negative for one polarisation and positive for another. But to count as hyperbolic it has to be larger in size than ε₂ in both, and no such range is 0.05 eV wide. Within that stretch it comes nearest at 2.68 eV, where ε is −0.45 + 13i across c and 0.38 + 13i along c."]}, "run_times": {"this_property": ["r²SCAN single point with independent-particle optics (9 atoms, 450 k-points, 117 bands, k·p interpolation between the k-points): 82 s on 4 vCPUs (AMD EPYC)."]}}